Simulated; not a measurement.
{"step": "CHCHCHCHCH* → CHCHCH* + C2H2*", "face": "NiSi(111)", "about": "Part of a network of reactions for the thermal atomic layer deposition of NiSi on itself. The slab was cut from the crystal at rev-vdW-DF2's lattice (a = 5.156, b = 3.364, c = 5.600 Å), and is 8.2 Å thick, with its lowest 57% of atoms held and Ni and Si outermost. In rev-vdW-DF2 it had the lowest surface energy, by only 1 to 3%, of 39 endings of 9 low-index faces that aren't polar, each in its smallest cell, at chemical potentials midway between those of the film's equilibria with its two neighbouring solids. In rev-vdW-DF2's tests of this slab with Cl, CO and an adatom, a finer k-mesh than the energies' moved an energy of adsorption by up to 0.01 eV (0.8%), a wider cell (where the site was the same) by 0.009 eV (0.7%), and more held layers by 0.03 eV (2.3%), where the percentages are of those energies' mean size.", "method": "Plane-wave PAW DFT in our DFT code. rev-vdW-DF2 made the structures and vibrations, from starts that learned potentials proposed, and r²SCAN+rVV10, optB88-vdW and RPBE are single points on those structures. optB88-vdW is close kin to rev-vdW-DF2, so their agreement shows little, and RPBE has no dispersion, so it binds large fragments too weakly. A star marks what is adsorbed. Each fragment is alone in its cell on a clean face, where a film that grows is crowded and rough. Energies are electronic, with no zero-point energy unless they say so. The slab is Ni42Si48, with its lowest 51 atoms held, in a cell of 1.16 nm² by 25 Å, with a dipole correction. Its k-mesh is 2×2 shifted for structures and 3×3 shifted for energies, which are extrapolated from a Gaussian smearing of 0.2 eV. Each energy had a search for lower electronic states. rev-vdW-DF2's also tested for a magnet, and the other methods have spin only where it found one. Wavenumbers are with the slab held still, so by the reduced mass the stretch of a bond to one of its atoms is too low, by up to about half where that atom is much the lighter. Reactants and products are each at their lowest found, and apart, from runs that aren't among those timed here. Atoms count as bonded within 1.22 times the sum of their covalent radii plus 0.1 Å, and hollows of different stacking aren't told apart.", "search": "The learned potential PET-MAD began 18 scans and 40 guesses with the bonds half made, and refined the lowest, which it also tried at 24 other places. Another learned potential climbed from 32 copies of the lowest tops. DFT tried 2 of the lowest paths, and a lower one may exist. Moves between sites and conformers are taken to be faster than the step. One calculator jumped between all these structures, which is the likely cause of any warning on its trajectory's energy.", "known_errors": ["Against 15 barriers of small molecules on Ru, Rh, Ir and NiAl, derived from measurements (three are those of functionals that match molecular beams, one of them RPBE), the mean absolute error was 0.41 eV (46% of the mean size) in rev-vdW-DF2, 0.50 (55%) in r²SCAN+rVV10, 0.35 (39%) in optB88-vdW and 0.16 (18%) in RPBE. On average rev-vdW-DF2 put the 7 from the gas 0.56 eV (77%) too low, the 5 splittings on the surface 0.29 eV (31%) too low and the 3 recombinations 0.28 eV (22%) too high. In rev-vdW-DF2, 29 differences between them of over 0.2 eV (0.87 on average) were 58% off, and 86% had the right sign. So rev-vdW-DF2 missed our pass mark (0.2 eV and 25%, with differences under 50% off and 85% right in sign). RPBE met it. Trends between faces are barely tested. No measured case had a halogen, a precursor or a large ligand, or was on Mo or a silicide.", "A random 162 steps were searched again on PET-MAD alone, about three times as hard and from another seed. In rev-vdW-DF2 its top was over 0.1 eV lower (about 14% of a typical barrier) in 24, and that much higher in 11. Only 10 of the lower ones were converged saddles that lead to the products, and those were at most 0.5 eV lower.", "As a test of the program alone, VASP made r²SCAN+rVV10 single points on the same structures for 1099 steps of smaller fragments without spin. Its barriers differed from our DFT code's by a mean 0.004 eV (0.6% of their mean size), and by at most 0.03."], "outcome": "The top is a saddle that was converged on DFT's forces, with a negative curvature along its mode. DFT relaxations from its two sides gave the structures before and after it. Those could stop at 0.05 eV/Å, so either may be a shelf and no true minimum.", "top_above_the_reactants_eV": {"rev-vdW-DF2": 0.89, "r²SCAN+rVV10": 0.92, "optB88-vdW": 0.87, "RPBE": 0.91, "range": "0.05 eV, 6% of their mean size (0.05 eV without RPBE)"}, "reaction_energy_eV": {"rev-vdW-DF2": -0.59, "r²SCAN+rVV10": -0.75, "optB88-vdW": -0.62, "RPBE": -0.76, "range": "0.17 eV, 25% of their mean size (0.16 eV without RPBE)", "signs": "agree"}, "rates": {"about": "By transition-state theory, at kT/h over the highest in free energy of the top and the two sides, with no tunnelling, diffusion or count of equivalent paths. Where two fragments meet, a constant is per site, and is to be multiplied by both coverages. The adsorbate's atoms vibrate harmonically on a rigid slab, with imaginary modes and those under 50 cm⁻¹ raised to that, which understates the entropy of what is loosely bound.", "°C": [200, 300, 400], "forward": {"rev-vdW-DF2_zero_point_change_to_the_top_eV": -0.07, "rev-vdW-DF2_prefactor_over_the_top_at_300_°C_per_s": "1.1e+13", "log10_rate_constant_per_s": {"rev-vdW-DF2": [4.3, 5.8, 7.0], "r²SCAN+rVV10": [3.9, 5.5, 6.7], "optB88-vdW": [4.4, 6.0, 7.1], "RPBE": [4.0, 5.7, 6.8], "range": [0.5, 0.5, 0.4], "range_without_RPBE": [0.5, 0.5, 0.4]}}, "backward": {"rev-vdW-DF2_zero_point_change_to_the_top_eV": -0.03, "rev-vdW-DF2_prefactor_over_the_top_at_300_°C_per_s": "4.9e+12", "log10_rate_constant_per_s": {"rev-vdW-DF2": [-2.8, -0.1, 1.8], "r²SCAN+rVV10": [-4.8, -1.7, 0.4], "optB88-vdW": [-2.9, -0.1, 1.8], "RPBE": [-4.8, -1.7, 0.4], "range": [2.0, 1.6, 1.4], "range_without_RPBE": [2.0, 1.6, 1.4]}}}, "in_rev-vdW-DF2": {"apart": {"CHCHCHCHCH*": "C to 1 Si (×3); C to 1 Ni and 1 Si", "C2H2*": "C to 1 Ni and 1 Si (×2)", "CHCHCH*": "C to 2 Si; C to 1 Si"}, "along_the_path": {"before": {"eV_against_the_top_on_the_structures_mesh": -0.69, "parting_C5–C7_Å": 1.54, "bonded": "C to 1 Ni and 1 Si (×2); C to 1 Si (×2)"}, "top": {"eV_against_the_top_on_the_structures_mesh": 0.0, "parting_C5–C7_Å": 2.11, "bonded": "C to 1 Ni and 1 Si (×2); C to 1 Si (×2)"}, "after": {"eV_against_the_top_on_the_structures_mesh": -0.49, "parting_C5–C7_Å": 3.04, "bonded": "C to 1 Ni and 1 Si (×3); C to 1 Si"}}, "at_the_top": {"bonds_to_the_slab_Å": {"C1–Si(s)": [1.9], "C1–Ni(s)": [2.17], "C5–Si(s)": [1.88], "C7–Si(s)": [1.9], "C9–Si(s)": [1.88], "C9–Ni(s)": [2.06]}, "own_bonds_Å": {"C1–C3": 1.41, "C3–C5": 1.41, "C7–C9": 1.44}, "bader_charge_e": -2.8, "bader_charges_e": {"C1": -0.78, "C3": -0.01, "C5": -0.7, "C7": -0.66, "C9": -0.83}, "work_function_eV": {"clean": 4.92, "with_it": 4.29}, "d_band_centre_of_the_bonded_atoms_when_clean_eV": -2.02, "largest_move_of_a_slab_atom_Å": 0.38, "wavenumbers_cm-1": "447i 175 214 246 310 392 437 445 465 542 586 697 765 771 838 917 967 1017 1066 1110 1173 1221 1227 1291 1391 2962 2980 2985 3028 3047", "structure_Å": "C1 0.00 0.00 1.47; H2 0.15 -0.92 2.06; C3 -0.03 1.19 2.23; H4 -0.01 1.09 3.32; C5 -0.13 2.49 1.68; H6 -0.09 3.33 2.37; C7 -2.17 2.75 1.19; H8 -2.55 2.32 2.13; C9 -2.44 4.15 1.02; H10 -2.70 4.71 1.93; Si(s) -0.89 -0.28 -0.18; Ni(s) 1.35 0.31 -0.20; Si(s) 0.63 2.63 -0.03; Si(s) -2.49 1.57 -0.27; Si(s) -1.88 5.26 -0.39; Ni(s) -4.05 3.55 -0.13"}}, "run_times": ["a search for a fragment's poses with the learned potential PET-MAD (100 atoms): 888 s on 16 vCPUs (AMD EPYC).", "a search for a step's saddles with the learned potential PET-MAD (100 atoms): 1,336 s on 16 vCPUs (AMD EPYC).", "rev-vdW-DF2 search for a saddle and its ends in our DFT code, with the learned potential PET-MAD choosing the steps (100 atoms): 704 s on 16 vCPUs (AMD EPYC).", "rev-vdW-DF2 relaxation of a slab in our DFT code (90 atoms): 40 s on 16 vCPUs (AMD EPYC).", "rev-vdW-DF2 single point on a slab in our DFT code, with a search for lower electronic states, 3 runs (90 to 100 atoms): 27 to 344 s each on 16 vCPUs (AMD EPYC).", "r²SCAN+rVV10 single point on a slab in our DFT code, with a search for lower electronic states, 2 runs (90 to 100 atoms): 126 to 232 s each on 16 vCPUs (AMD EPYC).", "optB88-vdW single point on a slab in our DFT code, with a search for lower electronic states, 2 runs (90 to 100 atoms): 44 to 66 s each on 16 vCPUs (AMD EPYC).", "RPBE single point on a slab in our DFT code, with a search for lower electronic states, 2 runs (90 to 100 atoms): 29 to 53 s each on 16 vCPUs (AMD EPYC).", "searches for saddles and their ends with a learned potential, and not DFT (100 atoms): 7 s on one shared H100.", "rev-vdW-DF2 force constants of an adsorbate by finite differences in our DFT code, 2 runs (100 atoms): 513 to 644 s each on 16 vCPUs (AMD EPYC, Intel Xeon)."]}